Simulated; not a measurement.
{"material": "amorphous Hf₂Nb₂O₉ on Si₃Ge", "family": "amorphous insulators on silicon, germanium and other cubic channels", "design": {"channel": "Si3Ge", "host": "Hf", "guest": "Nb", "share": 0.5, "nitrogen": 0}, "what": "one periodic stack of amorphous Hf₂Nb₂O₉ and Si₃Ge(001), with two interfaces", "formula": "Hf18Nb18Ge24O97Si64", "method": "A stack is periodic, with two abrupt interfaces on Si₃Ge(001), and has no native oxide, interlayer, hydrogen or fixed charge. The insulator has just enough extra anions to take the electrons of the faces' cut bonds. The channel is an unstrained, ordered cell of eight atoms, and not a random alloy. The insulator was melted and quenched between the faces by the learned potential PET-MAD, with every mass set to 25 u, under restraints that keep the channel whole, its back bonds free of anions, the anions apart and the film unpolarised. Then r²SCAN relaxed it for up to about eight steps at one k-point, with the channel's inner planes held, and lined up the two sides by the potentials at their atoms. The insulator's edges are medians over 6 cells of the glass alone, which PET-MAD quenched and r²SCAN relaxed. They are from PBE0 with 1/ε∞ of exact exchange, in one snapshot of PET-MAD's zero-point and 300 K vibrations. The channel's edges are HSE06's at r²SCAN's lattice, with the valence edge raised as spin–orbit coupling raises r²SCAN's. The code is our DFT code, but for the channel's lattice and spin–orbit shift and the glass's ε∞, which are VASP's.", "check_against_measurements": {"summary": "This method failed its check, against internal photoemission from one group on 12 channels and photoemission from seven groups on silicon. Between channels, a change in the insulator's conduction edge over the channel's valence edge was 0.68 eV off (root mean square), where 0.5 was allowed and predicting no change gives 0.70. A change of insulator was 0.69 eV off for electrons, against 0.64, and 0.87 for holes, against 0.92. Without silica, both were about twice as far off as predicting no change. Against internal photoemission, the conduction edges of insulators other than silica lay 0.5 eV too low on silicon, on average, and 0.5 eV too high on germanium. Barriers for holes were 0.7 eV too high on average, and Al₂O₃'s and HfO₂'s on silicon 0.9 to 2.3 eV too high. Nine of the alloy channels weren't compared, SiGe among them. The channel's gap, which the barrier for electrons subtracts, is unchecked, as are the density, the permittivity and the bonds.", "properties": {}}, "caveats": ["The potential feels no long-range field, and it sets where the ions near the interface end up, and so the interface's dipole. Melting eight pairs again in r²SCAN moved their mean barriers by up to 0.7 eV, and the standard errors leave that out.", "A stack has a gap if r²SCAN gives it over 0.3 eV at its one k-point. The others are averaged in, and the mean is unsound if they are the majority.", "By our own rule, a cell is partly crystallised if its cations' strongest Bragg peak is over half a perfect crystal's. Glassy ones have 0.15 to 0.4 of it, and some lie between.", "The hybrid's gaps of these glasses can miss those of real films by about 2 eV either way. Silica's is 9.9 eV against a measured 8.9 (Afanas'ev and Stesmans, 2000)."], "against_photoemission": "This very pair wasn't compared. In the check's Al₂Hf₂O₇ on Si, the insulator's conduction edge over the channel's valence edge is 0.76 eV below one group's measured value, and the barrier for holes is 1.77 eV above one group's measured value. In the check's HfO₂ on Si, the insulator's conduction edge over the channel's valence edge is 0.65 eV below the median of 3 series of measurements (whose values span 0.1 eV), and the barrier for holes is 1.12 eV above the median of 6 series of measurements (whose values span 0.6 eV). In the check's Hf₀.₇Si₀.₃O₂ on Si, the insulator's conduction edge over the channel's valence edge is 0.37 eV below the median of 2 series of measurements (whose values span 0.5 eV), and the barrier for holes is 1.20 eV above the median of 2 series of measurements (whose values span 0.6 eV). In the check's Hf₀.₉Si₀.₁O₂ on Si, the insulator's conduction edge over the channel's valence edge is 0.25 eV below one group's measured value, and the barrier for holes is 0.63 eV above one group's measured value. This design may miss by another amount.", "this_stack": {"electron_barrier_ev": 0.895, "hole_barrier_ev": 3.672, "r2scan_gap_at_one_k_point_ev": 0.939}, "mean_of_all_stacks": {"electron_barrier_ev": 0.735, "hole_barrier_ev": 3.835, "percent_with_a_gap": 60.0}, "partly_crystallised": false, "strongest_bragg_peak_of_the_cations": 0.288, "mean_atom_of_the_channel_faces": {"bonds_to_insulator_anions": 2.062, "bonds_to_insulator_cations": 0.0, "bonds_along_the_face": 0.0, "share_with_under_four_bonds": 0.0}, "largest_force_left_ev_angstrom": 0.109, "quench_ps": 13.8, "structure_from_learned_potential": {"lattice_angstrom": [[10.99, 0.0, 0.0], [0.0, 10.99, 0.0], [0.0, 0.0, 34.103]], "sites_fractional": [["Si", 0.9614, 0.001, 0.405], ["Si", 0.2686, 0.2759, 0.4028], ["Si", 0.9805, 0.4727, 0.4021], ["Si", 0.2721, 0.7739, 0.4019], ["Si", 0.4878, 0.9731, 0.4079], ["Si", 0.7704, 0.2709, 0.3989], ["Si", 0.4644, 0.4916, 0.4041], ["Si", 0.7668, 0.7803, 0.4074], ["Ge", 0.1233, 0.3714, 0.3609], ["Si", 0.3829, 0.1255, 0.3684], ["Ge", 0.1164, 0.8846, 0.3686], ["Si", 0.3718, 0.6313, 0.3609], ["Ge", 0.6175, 0.3826, 0.3663], ["Si", 0.8711, 0.1299, 0.3585], ["Ge", 0.623, 0.8715, 0.3637], ["Si", 0.8757, 0.6313, 0.3683], ["Si", 0.0004, 0.2483, 0.3203], ["Ge", 0.2512, 0.004, 0.3254], ["Si", 0.0006, 0.7511, 0.3252], ["Ge", 0.249, 0.5021, 0.3212], ["Si", 0.4997, 0.2497, 0.3245], ["Ge", 0.7459, 0.9987, 0.3212], ["Si", 0.5012, 0.7493, 0.3217], ["Ge", 0.7505, 0.5062, 0.3247], ["Si", 0.1236, 0.1264, 0.282], ["Si", 0.3764, 0.3736, 0.282], ["Si", 0.1236, 0.6264, 0.282], ["Si", 0.3764, 0.8736, 0.282], ["Si", 0.6236, 0.1264, 0.282], ["Si", 0.8764, 0.3736, 0.282], ["Si", 0.6236, 0.6264, 0.282], ["Si", 0.8764, 0.8736, 0.282], ["Si", 0.9986, 0.0014, 0.2426], ["Si", 0.2514, 0.2486, 0.2426], ["Si", 0.9986, 0.5014, 0.2426], ["Si", 0.2514, 0.7486, 0.2426], ["Si", 0.4986, 0.0014, 0.2426], ["Si", 0.7514, 0.2486, 0.2426], ["Si", 0.4986, 0.5014, 0.2426], ["Si", 0.7514, 0.7486, 0.2426], ["Ge", 0.1236, 0.3736, 0.2023], ["Si", 0.3764, 0.1264, 0.2023], ["Ge", 0.1236, 0.8736, 0.2023], ["Si", 0.3764, 0.6264, 0.2023], ["Ge", 0.6236, 0.3736, 0.2023], ["Si", 0.8764, 0.1264, 0.2023], ["Ge", 0.6236, 0.8736, 0.2023], ["Si", 0.8764, 0.6264, 0.2023], ["Si", 0.9986, 0.2486, 0.1611], ["Ge", 0.2514, 0.0014, 0.1611], ["Si", 0.9986, 0.7486, 0.1611], ["Ge", 0.2514, 0.5014, 0.1611], ["Si", 0.4986, 0.2486, 0.1611], ["Ge", 0.7514, 0.0014, 0.1611], ["Si", 0.4986, 0.7486, 0.1611], ["Ge", 0.7514, 0.5014, 0.1611], ["Si", 0.1236, 0.1264, 0.1209], ["Si", 0.3764, 0.3736, 0.1209], ["Si", 0.1236, 0.6264, 0.1209], ["Si", 0.3764, 0.8736, 0.1209], ["Si", 0.6236, 0.1264, 0.1209], ["Si", 0.8764, 0.3736, 0.1209], ["Si", 0.6236, 0.6264, 0.1209], ["Si", 0.8764, 0.8736, 0.1209], ["Si", 0.9963, 0.0027, 0.0809], ["Si", 0.2555, 0.2468, 0.0807], ["Si", 0.9992, 0.5007, 0.0813], ["Si", 0.2583, 0.7473, 0.0803], ["Si", 0.5023, 0.9983, 0.0785], ["Si", 0.7582, 0.2434, 0.0816], ["Si", 0.4981, 0.5023, 0.0808], ["Si", 0.7492, 0.7535, 0.0809], ["Ge", 0.122, 0.3679, 0.0425], ["Si", 0.3818, 0.1309, 0.0373], ["Ge", 0.1277, 0.8768, 0.0436], ["Si", 0.3852, 0.6282, 0.037], ["Ge", 0.6323, 0.3735, 0.0447], ["Si", 0.8791, 0.1257, 0.0375], ["Ge", 0.6112, 0.854, 0.0369], ["Si", 0.8856, 0.6378, 0.0421], ["Si", 0.0241, 0.234, 0.9984], ["Ge", 0.2299, 0.0175, 0.9991], ["Si", 0.0287, 0.738, 0.0018], ["Ge", 0.2302, 0.5102, 0.0013], ["Si", 0.5351, 0.2384, 0.0011], ["Ge", 0.7373, 0.0012, 0.9967], ["Si", 0.5102, 0.6913, 0.9819], ["Ge", 0.7519, 0.513, 0.004], ["Nb", 0.222, 0.8205, 0.6253], ["Nb", 0.5499, 0.6418, 0.8441], ["Hf", 0.6481, 0.9356, 0.8357], ["O", 0.8174, 0.7402, 0.7146], ["O", 0.3932, 0.2937, 0.6798], ["O", 0.5526, 0.9872, 0.4499], ["O", 0.1832, 0.7012, 0.5889], ["O", 0.708, 0.9334, 0.774], ["O", 0.4706, 0.7887, 0.4947], ["O", 0.2614, 0.1501, 0.7478], ["O", 0.8067, 0.3652, 0.8141], ["O", 0.7761, 0.0419, 0.586], ["O", 0.7998, 0.5433, 0.6363], ["Hf", 0.6718, 0.2477, 0.8359], ["Hf", 0.6654, 0.5396, 0.6754], ["Hf", 0.0203, 0.1413, 0.7065], ["Nb", 0.0651, 0.5222, 0.8543], ["O", 0.7461, 0.2331, 0.5264], ["O", 0.4788, 0.5591, 0.4475], ["O", 0.0297, 0.9892, 0.8975], ["O", 0.2446, 0.9505, 0.9525], ["O", 0.7819, 0.1741, 0.9339], ["Nb", 0.3405, 0.1461, 0.6955], ["O", 0.9383, 0.474, 0.8852], ["Nb", 0.85, 0.0335, 0.9005], ["O", 0.5323, 0.8634, 0.8738], ["O", 0.0411, 0.7301, 0.7275], ["O", 0.3379, 0.7601, 0.6622], ["Nb", 0.4951, 0.8309, 0.67], ["O", 0.5487, 0.0789, 0.8088], ["O", 0.9054, 0.2144, 0.6708], ["O", 0.7696, 0.2846, 0.6122], ["O", 0.9007, 0.2017, 0.8721], ["O", 0.3176, 0.6005, 0.5252], ["Hf", 0.4529, 0.0507, 0.6079], ["Nb", 0.7339, 0.2363, 0.6657], ["O", 0.179, 0.4087, 0.5216], ["O", 0.9722, 0.08, 0.4443], ["O", 0.3104, 0.4495, 0.605], ["O", 0.6441, 0.6143, 0.8888], ["O", 0.225, 0.1983, 0.8845], ["Nb", 0.3857, 0.148, 0.7868], ["O", 0.8783, 0.4931, 0.7454], ["O", 0.5054, 0.2313, 0.868], ["O", 0.5964, 0.5108, 0.8118], ["O", 0.4794, 0.1116, 0.7373], ["Nb", 0.7383, 0.8864, 0.5949], ["O", 0.9655, 0.974, 0.7127], ["O", 0.3477, 0.1942, 0.6115], ["O", 0.4444, 0.448, 0.8932], ["O", 0.2221, 0.4588, 0.8677], ["Hf", 0.7076, 0.4413, 0.7676], ["O", 0.9764, 0.2649, 0.4978], ["O", 0.5825, 0.9115, 0.6256], ["O", 0.4068, 0.005, 0.6685], ["O", 0.6432, 0.6166, 0.9803], ["O", 0.8745, 0.372, 0.4116], ["O", 0.5061, 0.8228, 0.9613], ["O", 0.3639, 0.3037, 0.8067], ["O", 0.7797, 0.9884, 0.4952], ["O", 0.1777, 0.1459, 0.6787], ["O", 0.9805, 0.2271, 0.7563], ["Nb", 0.949, 0.8269, 0.6848], ["O", 0.7068, 0.7597, 0.4505], ["O", 0.3651, 0.3845, 0.4136], ["O", 0.7949, 0.957, 0.9478], ["O", 0.1187, 0.6263, 0.9924], ["O", 0.2453, 0.9142, 0.8778], ["O", 0.8611, 0.7511, 0.5822], ["Nb", 0.668, 0.2103, 0.573], ["Nb", 0.1006, 0.351, 0.4789], ["O", 0.5275, 0.3155, 0.9588], ["O", 0.2529, 0.7043, 0.445], ["O", 0.0035, 0.8034, 0.9601], ["Nb", 0.9431, 0.6396, 0.7613], ["O", 0.5875, 0.7691, 0.8076], ["O", 0.0512, 0.3614, 0.8247], ["O", 0.1209, 0.1313, 0.9856], ["O", 0.6607, 0.8395, 0.5484], ["O", 0.2964, 0.0554, 0.821], ["O", 0.0252, 0.5164, 0.58], ["O", 0.5497, 0.0853, 0.5609], ["O", 0.6189, 0.2822, 0.7765], ["O", 0.8305, 0.8652, 0.6478], ["O", 0.8099, 0.9121, 0.8641], ["O", 0.2913, 0.7462, 0.9293], ["O", 0.7071, 0.3675, 0.7015], ["Hf", 0.5946, 0.1776, 0.9206], ["O", 0.7869, 0.1375, 0.8029], ["O", 0.6856, 0.3473, 0.8915], ["Hf", 0.4115, 0.896, 0.9169], ["O", 0.8104, 0.6941, 0.7899], ["O", 0.5424, 0.45, 0.6479], ["Hf", 0.3492, 0.3194, 0.8647], ["Hf", 0.6602, 0.101, 0.7564], ["O", 0.0437, 0.6062, 0.8062], ["Nb", 0.3811, 0.6622, 0.4802], ["O", 0.5879, 0.6968, 0.6587], ["Hf", 0.6779, 0.7625, 0.7531], ["Hf", 0.2042, 0.5299, 0.5675], ["Nb", 0.9485, 0.2362, 0.8102], ["Hf", 0.1299, 0.8253, 0.9186], ["O", 0.5392, 0.3322, 0.5763], ["O", 0.6344, 0.582, 0.7341], ["O", 0.9809, 0.3063, 0.9601], ["O", 0.4561, 0.5943, 0.9483], ["Nb", 0.1649, 0.0598, 0.8616], ["O", 0.6196, 0.1227, 0.9848], ["O", 0.1178, 0.66, 0.888], ["O", 0.461, 0.0634, 0.9258], ["O", 0.3745, 0.8761, 0.413], ["O", 0.0527, 0.0942, 0.8219], ["O", 0.0107, 0.6804, 0.6513], ["O", 0.7131, 0.105, 0.7012], ["Hf", 0.3051, 0.5764, 0.9093], ["Nb", 0.9252, 0.6203, 0.6098], ["O", 0.5381, 0.8427, 0.7212], ["O", 0.5808, 0.1789, 0.6353], ["Hf", 0.8362, 0.1472, 0.4813], ["O", 0.8699, 0.8858, 0.4122], ["O", 0.0974, 0.8954, 0.6512], ["Nb", 0.4354, 0.3422, 0.6209], ["O", 0.1997, 0.2535, 0.4455], ["O", 0.3161, 0.9269, 0.597], ["O", 0.6835, 0.0897, 0.8739], ["O", 0.0501, 0.482, 0.4456], ["O", 0.73, 0.2043, 0.4389], ["Hf", 0.5974, 0.4865, 0.9273], ["O", 0.248, 0.4672, 0.9522], ["Hf", 0.865, 0.3329, 0.9164], ["O", 0.3905, 0.6488, 0.8565], ["O", 0.7667, 0.4454, 0.9556], ["Hf", 0.6419, 0.8795, 0.4897]]}, "structure_after_r2scan": {"lattice_angstrom": [[10.99, 0.0, 0.0], [0.0, 10.99, 0.0], [0.0, 0.0, 34.103]], "sites_fractional": [["Si", 0.9639, 0.998, 0.4029], ["Si", 0.2718, 0.2752, 0.4018], ["Si", 0.9821, 0.4685, 0.402], ["Si", 0.2757, 0.7754, 0.4011], ["Si", 0.4907, 0.9729, 0.4065], ["Si", 0.7709, 0.2694, 0.3988], ["Si", 0.4649, 0.4918, 0.403], ["Si", 0.7706, 0.7777, 0.4055], ["Ge", 0.124, 0.369, 0.3607], ["Si", 0.3859, 0.1257, 0.3682], ["Ge", 0.1188, 0.8835, 0.3682], ["Si", 0.3728, 0.6319, 0.3604], ["Ge", 0.6183, 0.382, 0.3666], ["Si", 0.8712, 0.1296, 0.3583], ["Ge", 0.6246, 0.8699, 0.363], ["Si", 0.8799, 0.6289, 0.3684], ["Si", 0.9998, 0.2474, 0.3199], ["Ge", 0.2533, 0.0044, 0.325], ["Si", 0.0014, 0.751, 0.3248], ["Ge", 0.2492, 0.5019, 0.321], ["Si", 0.5004, 0.2505, 0.324], ["Ge", 0.7466, 0.999, 0.3207], ["Si", 0.5016, 0.7492, 0.321], ["Ge", 0.7522, 0.5056, 0.3246], ["Si", 0.1236, 0.1264, 0.282], ["Si", 0.3764, 0.3736, 0.282], ["Si", 0.1236, 0.6264, 0.282], ["Si", 0.3764, 0.8736, 0.282], ["Si", 0.6236, 0.1264, 0.282], ["Si", 0.8764, 0.3736, 0.282], ["Si", 0.6236, 0.6264, 0.282], ["Si", 0.8764, 0.8736, 0.282], ["Si", 0.9986, 0.0014, 0.2426], ["Si", 0.2514, 0.2486, 0.2426], ["Si", 0.9986, 0.5014, 0.2426], ["Si", 0.2514, 0.7486, 0.2426], ["Si", 0.4986, 0.0014, 0.2426], ["Si", 0.7514, 0.2486, 0.2426], ["Si", 0.4986, 0.5014, 0.2426], ["Si", 0.7514, 0.7486, 0.2426], ["Ge", 0.1236, 0.3736, 0.2023], ["Si", 0.3764, 0.1264, 0.2023], ["Ge", 0.1236, 0.8736, 0.2023], ["Si", 0.3764, 0.6264, 0.2023], ["Ge", 0.6236, 0.3736, 0.2023], ["Si", 0.8764, 0.1264, 0.2023], ["Ge", 0.6236, 0.8736, 0.2023], ["Si", 0.8764, 0.6264, 0.2023], ["Si", 0.9986, 0.2486, 0.1611], ["Ge", 0.2514, 0.0014, 0.1611], ["Si", 0.9986, 0.7486, 0.1611], ["Ge", 0.2514, 0.5014, 0.1611], ["Si", 0.4986, 0.2486, 0.1611], ["Ge", 0.7514, 0.0014, 0.1611], ["Si", 0.4986, 0.7486, 0.1611], ["Ge", 0.7514, 0.5014, 0.1611], ["Si", 0.1236, 0.1264, 0.1209], ["Si", 0.3764, 0.3736, 0.1209], ["Si", 0.1236, 0.6264, 0.1209], ["Si", 0.3764, 0.8736, 0.1209], ["Si", 0.6236, 0.1264, 0.1209], ["Si", 0.8764, 0.3736, 0.1209], ["Si", 0.6236, 0.6264, 0.1209], ["Si", 0.8764, 0.8736, 0.1209], ["Si", 0.9946, 0.0031, 0.0815], ["Si", 0.2518, 0.2476, 0.081], ["Si", 0.9968, 0.5002, 0.0818], ["Si", 0.256, 0.7481, 0.0809], ["Si", 0.5015, 0.9967, 0.0787], ["Si", 0.7564, 0.2437, 0.0819], ["Si", 0.4962, 0.5024, 0.0812], ["Si", 0.7467, 0.7542, 0.0808], ["Ge", 0.1126, 0.3634, 0.0428], ["Si", 0.3745, 0.1262, 0.0383], ["Ge", 0.1227, 0.8748, 0.0443], ["Si", 0.3761, 0.6228, 0.0378], ["Ge", 0.6262, 0.37, 0.0449], ["Si", 0.8727, 0.1217, 0.0376], ["Ge", 0.6054, 0.849, 0.0361], ["Si", 0.878, 0.6325, 0.0422], ["Si", 0.0156, 0.2282, 0.9991], ["Ge", 0.2222, 0.0151, 0.9996], ["Si", 0.0215, 0.7342, 0.004], ["Ge", 0.2201, 0.5067, 0.0035], ["Si", 0.5255, 0.2335, 0.003], ["Ge", 0.7283, 0.9985, 0.9984], ["Si", 0.498, 0.6865, 0.9844], ["Ge", 0.7415, 0.5091, 0.0046], ["Nb", 0.2316, 0.8189, 0.6228], ["Nb", 0.5341, 0.649, 0.8462], ["Hf", 0.6317, 0.9344, 0.8342], ["O", 0.8206, 0.7397, 0.7159], ["O", 0.3939, 0.286, 0.6764], ["O", 0.5583, 0.9858, 0.4486], ["O", 0.1905, 0.6967, 0.5881], ["O", 0.6915, 0.9366, 0.7738], ["O", 0.4768, 0.7868, 0.4939], ["O", 0.2352, 0.1423, 0.7434], ["O", 0.7887, 0.3593, 0.8167], ["O", 0.7882, 0.0326, 0.586], ["O", 0.8065, 0.5333, 0.6374], ["Hf", 0.6477, 0.2442, 0.8374], ["Hf", 0.6706, 0.5349, 0.6762], ["Hf", 0.0412, 0.1324, 0.7127], ["Nb", 0.0483, 0.5184, 0.8571], ["O", 0.7618, 0.2282, 0.5274], ["O", 0.4842, 0.5584, 0.4465], ["O", 0.0128, 0.9785, 0.8984], ["O", 0.2347, 0.9418, 0.9533], ["O", 0.7666, 0.1673, 0.9344], ["Nb", 0.3368, 0.1404, 0.6916], ["O", 0.9191, 0.4689, 0.8865], ["Nb", 0.8328, 0.026, 0.9006], ["O", 0.5181, 0.8466, 0.8716], ["O", 0.0431, 0.7213, 0.7284], ["O", 0.3477, 0.756, 0.6589], ["Nb", 0.504, 0.8264, 0.6675], ["O", 0.5248, 0.0776, 0.8086], ["O", 0.9127, 0.2008, 0.679], ["O", 0.7879, 0.2683, 0.6141], ["O", 0.888, 0.1921, 0.874], ["O", 0.3205, 0.5998, 0.5235], ["Hf", 0.4632, 0.0498, 0.6057], ["Nb", 0.7478, 0.2281, 0.6675], ["O", 0.1846, 0.4031, 0.5213], ["O", 0.9774, 0.0747, 0.443], ["O", 0.326, 0.4474, 0.6012], ["O", 0.6241, 0.6078, 0.8904], ["O", 0.2094, 0.1843, 0.8846], ["Nb", 0.3568, 0.1363, 0.7858], ["O", 0.8669, 0.4949, 0.7495], ["O", 0.4843, 0.2231, 0.8696], ["O", 0.5864, 0.5168, 0.8131], ["O", 0.4575, 0.1075, 0.7377], ["Nb", 0.7466, 0.8776, 0.5936], ["O", 0.9833, 0.9663, 0.7137], ["O", 0.3593, 0.1942, 0.6063], ["O", 0.4243, 0.4357, 0.896], ["O", 0.2033, 0.4498, 0.8699], ["Hf", 0.6943, 0.4428, 0.7714], ["O", 0.9852, 0.2582, 0.4961], ["O", 0.5912, 0.9088, 0.6242], ["O", 0.4115, 0.0025, 0.6659], ["O", 0.6295, 0.6083, 0.9807], ["O", 0.8743, 0.3704, 0.412], ["O", 0.494, 0.8122, 0.9597], ["O", 0.3407, 0.2894, 0.8074], ["O", 0.7843, 0.9848, 0.4945], ["O", 0.1775, 0.141, 0.6732], ["O", 0.9713, 0.2164, 0.7602], ["Nb", 0.9581, 0.8196, 0.6851], ["O", 0.7113, 0.757, 0.449], ["O", 0.3638, 0.3871, 0.4133], ["O", 0.7781, 0.9521, 0.9479], ["O", 0.1166, 0.6289, 0.9919], ["O", 0.2291, 0.9041, 0.8777], ["O", 0.8675, 0.741, 0.5825], ["Nb", 0.6838, 0.2035, 0.5732], ["Nb", 0.1085, 0.3461, 0.4776], ["O", 0.5126, 0.3074, 0.9602], ["O", 0.2563, 0.7062, 0.4445], ["O", 0.9913, 0.8026, 0.9629], ["Nb", 0.9374, 0.6409, 0.7629], ["O", 0.5798, 0.7665, 0.806], ["O", 0.0321, 0.3538, 0.8273], ["O", 0.1146, 0.1286, 0.9849], ["O", 0.6694, 0.836, 0.5476], ["O", 0.2691, 0.0371, 0.8175], ["O", 0.0344, 0.5097, 0.5816], ["O", 0.5631, 0.0831, 0.5591], ["O", 0.6033, 0.2844, 0.7763], ["O", 0.8393, 0.8572, 0.6485], ["O", 0.7901, 0.9073, 0.8635], ["O", 0.2782, 0.7384, 0.929], ["O", 0.7131, 0.3622, 0.7003], ["Hf", 0.5788, 0.17, 0.9223], ["O", 0.7638, 0.1345, 0.8046], ["O", 0.6675, 0.3384, 0.8926], ["Hf", 0.3983, 0.8841, 0.9168], ["O", 0.8107, 0.7083, 0.7913], ["O", 0.5448, 0.4494, 0.6487], ["Hf", 0.3292, 0.3103, 0.866], ["Hf", 0.6405, 0.1038, 0.7565], ["O", 0.0321, 0.6011, 0.8088], ["Nb", 0.3855, 0.6618, 0.4785], ["O", 0.599, 0.6936, 0.657], ["Hf", 0.6765, 0.7627, 0.7532], ["Hf", 0.2122, 0.5251, 0.5656], ["Nb", 0.9294, 0.2298, 0.813], ["Hf", 0.1163, 0.8197, 0.9211], ["O", 0.5601, 0.3326, 0.5757], ["O", 0.633, 0.5819, 0.7341], ["O", 0.9676, 0.3, 0.9608], ["O", 0.4404, 0.5868, 0.9504], ["Nb", 0.145, 0.0469, 0.8621], ["O", 0.6075, 0.1168, 0.986], ["O", 0.098, 0.6528, 0.8908], ["O", 0.4508, 0.0501, 0.9257], ["O", 0.3771, 0.8774, 0.4132], ["O", 0.0305, 0.0813, 0.8236], ["O", 0.0158, 0.673, 0.652], ["O", 0.6979, 0.1018, 0.7019], ["Hf", 0.2897, 0.5656, 0.912], ["Nb", 0.9316, 0.611, 0.6106], ["O", 0.5408, 0.8418, 0.7189], ["O", 0.5875, 0.176, 0.6333], ["Hf", 0.8448, 0.1413, 0.4795], ["O", 0.8712, 0.8849, 0.4116], ["O", 0.1064, 0.8852, 0.6506], ["Nb", 0.4495, 0.3391, 0.6183], ["O", 0.2066, 0.2469, 0.4449], ["O", 0.3237, 0.9275, 0.5944], ["O", 0.6654, 0.0853, 0.874], ["O", 0.053, 0.477, 0.4455], ["O", 0.734, 0.201, 0.4392], ["Hf", 0.5796, 0.4799, 0.9294], ["O", 0.2317, 0.4582, 0.9543], ["Hf", 0.8493, 0.3262, 0.9182], ["O", 0.3751, 0.6385, 0.8574], ["O", 0.7517, 0.4383, 0.9562], ["Hf", 0.6464, 0.8769, 0.4871]]}, "definitions": "The barrier for holes is the channel's valence edge less the insulator's, and that for electrons is the insulator's conduction edge less the channel's. By our own rule, the glass's valence edge passes over one filled level for every 20 anions, which in oxides usually puts it 0.2 to 0.7 eV under the highest, and with nitrogen can put it further. Its conduction edge passes over up to as many empty levels that are spread over fewer than ten atoms.", "run_times": ["r²SCAN and HSE06 on the channel's crystal in our DFT code (8 atoms): 120 s on 16 vCPUs (Intel Xeon).", "melt, quench and vibrations of the glass with PET-MAD, 6 runs (104 atoms): 812 to 905 s each on 4 vCPUs (Intel Xeon).", "r²SCAN relaxation of the glass in our DFT code, 6 runs (104 atoms): 256 to 833 s each on 16 vCPUs (AMD EPYC, Intel Xeon).", "levels of the glass in our DFT code, once with HSE06 and twice with dielectric-dependent PBE0, 6 runs (104 atoms): 394 to 778 s each on 16 vCPUs (AMD EPYC, Intel Xeon).", "melt and quench of the insulator on the channel with PET-MAD, 10 runs (221 atoms): 998 to 1,683 s each on 16 vCPUs (AMD EPYC).", "r²SCAN relaxation of the stack in our DFT code, 10 runs (221 atoms): 234 to 936 s each on 16 vCPUs (AMD EPYC, Intel Xeon)."]}